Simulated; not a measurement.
{"formula": "C4H4BaO6", "space_group": "P2_1/c", "property": "spin–orbit splittings at the band edges", "method": {"name": "r²SCAN with spin–orbit coupling", "program": "dft", "known_error": "In our tests on 11 semiconductors with no atom heavier than tellurium, r²SCAN's split-off energies were typically 5% under the measured ones (in Carrier and Wei, arXiv:cond-mat/0403409), while its gaps are usually too narrow, and its spin splittings have had only one test against measurement (Sakano et al., arXiv:1205.3005)."}, "notes": ["The bands, and so the gap, were made self-consistent with spin–orbit coupling, with no atom moved.", "The crystal has an inversion, which with time reversal keeps every level twofold, so no band's spins are split.", "Coordinates of k are in the reciprocal axes of the conventional cell.", "The remaining notes are on the crystal's structure and ground state.", "The gap in r²SCAN+rVV10 is typically 20 to 30% too narrow, by our tests."], "structure": {"cell": {"a": 8.138, "b": 10.184, "c": 7.183, "beta": 91.93}, "sites": [["Ba", "4e", 0.2401, 0.1159, 0.4104], ["H", "4e", 0.1109, 0.6353, 0.4238], ["H", "4e", 0.1678, 0.6528, 0.0657], ["H", "4e", 0.3991, 0.5862, 0.4774], ["H", "4e", 0.461, 0.0589, 0.7498], ["C", "4e", 0.1557, 0.0702, 0.8778], ["C", "4e", 0.1738, 0.5744, 0.3226], ["C", "4e", 0.3565, 0.6076, 0.3339], ["C", "4e", 0.3905, 0.7462, 0.8071], ["O", "4e", 0.103, 0.5929, 0.141], ["O", "4e", 0.1076, 0.151, 0.7557], ["O", "4e", 0.1991, 0.1001, 0.0422], ["O", "4e", 0.2893, 0.6654, 0.8659], ["O", "4e", 0.4457, 0.5335, 0.2045], ["O", "4e", 0.4756, 0.2158, 0.768]], "relaxed_in": "r²SCAN+rVV10", "starting_structure": "a measured one from the Crystallography Open Database"}, "values": {"r²SCAN_gap_without_the_coupling_eV": 5.06, "r²SCAN_gap_with_the_coupling_eV": 5.06, "valence_top_at": "near k = (0, 0.25, 0)", "conduction_bottom_at": "zone-boundary point k = (0.5, 0, 0)", "valence_spin_splitting_meV": 0, "valence_spin_splitting_coefficient_α_eV_Å": 0, "conduction_spin_splitting_meV": 0, "conduction_spin_splitting_coefficient_α_eV_Å": 0}, "ground_state": {"method": "r²SCAN+rVV10", "program": "dft", "energy_above_hull_meV_per_atom": 128, "magnetic_order": "none"}, "notes_on_the_results": {"notes": ["Without the coupling, neither edge is a threefold level that lies clear of the other bands, so no split-off energy is given."]}, "run_times": {"this_property": ["r²SCAN single point, 2 runs (60 atoms): 8 s (16 k-points) and 20 s (72 k-points) on 16 vCPUs (AMD EPYC).", "r²SCAN single point with band energies, 3 runs (60 atoms, 16 k-points): from 15 s (bands at 15 k-points) to 38 s (bands at 69 k-points) on 16 vCPUs (AMD EPYC), summing to 78 s.", "r²SCAN+SOC single point with band energies (60 atoms, 16 k-points, with a search for the band edges over many further k-points): 29 s on 16 vCPUs (AMD EPYC).", "Together these used 36 vCPU-minutes."]}}